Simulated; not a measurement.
{"formula": "CoRhZnGe", "space_group": "F-43m", "property": "band gap", "method": {"name": "HSE06, without phonons or spin–orbit coupling", "program": "dft", "known_error": "In our tests HSE06 closed several narrow gaps, of up to 0.3 eV, and an optical one of 0.75 eV. A zero can also be false where the real crystal has a lower symmetry."}, "notes": ["The remaining notes are on the crystal's structure and ground state.", "r²SCAN puts the magnetic metals Cr, Fe and Co too low in energy beside many of their compounds, so one that has been made can seem unstable, most of all where that element is among its competing phases.", "r²SCAN can give a metal moments that are too large, or that the real one lacks, and can choose the wrong order."], "structure": {"cell": {"a": 5.879}, "sites": [["Co", "4a", 0, 0, 0], ["Rh", "4b", 0.5, 0.5, 0.5], ["Zn", "4c", 0.25, 0.25, 0.25], ["Ge", "4d", 0.75, 0.75, 0.75]], "relaxed_in": "r²SCAN", "starting_structure": "a calculated one from the Open Quantum Materials Database"}, "values": {"band_gap_eV": 0.0}, "ground_state": {"method": "r²SCAN", "program": "dft", "energy_above_hull_meV_per_atom": 74, "band_gap_eV": 0.0, "magnetic_order": "antiferromagnetic"}, "run_times": {"this_property": ["HSE06 single point with band energies (8 atoms, 245 k-points, bands at 11 k-points, spin-polarised): 73 s on 16 vCPUs (AMD EPYC).", "HSE06 single point (8 atoms, 245 k-points, spin-polarised): 29 s on 16 vCPUs (AMD EPYC).", "Together these used 27 vCPU-minutes."]}}